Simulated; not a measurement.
{"formula": "LaWFe11", "space_group": "Imm2", "property": "relaxed structure and formation energy", "method": {"name": "r²SCAN", "program": "dft", "known_error": "On magnetic metals in our tests, it missed measured formation enthalpies by 0.08 eV per atom and volumes by 2% on average. Its competing phases and elements may have used any of our builds. Put on one zero, their energies agreed within 0.13 meV per atom in nine of ten, but about one magnetic run in fifty ended in another state."}, "notes": ["A learned potential took the relaxation's first steps, and DFT finished it. No distortion of lower symmetry was looked for, except any that an order of spins or orbitals brings, so the crystal may be unstable against one.", "The values with spin–orbit coupling rest on a further run, with no atom moved and the spins started along c. All the others leave it out.", "The hull is built from a list of measured and predicted phases of these elements, in the same method. Most of those were relaxed by a learned potential and then loosely by DFT, which in a few left the potential's cell as it was.", "In our tests the cohesive energies of 22 transition metals missed by 0.4 eV per atom on average, and a compound carries its elements' errors in proportion.", "The states at the Fermi level are averaged over about 0.1 eV.", "A label such as Fe1 counts that element's sites, in the structure's order.", "Our list of phases has no other structure of this formula, so none was compared.", "r²SCAN puts the magnetic metals Cr, Fe and Co too low in energy beside many of their compounds, so one that has been made can seem unstable, most of all where that element is among its competing phases. In our tests, the formation energies of CoSb, Co₂P, Zr₂Co, HfCo₂, FeGe, FeSi and Cr₃Si lay about 0.1 to 0.2 eV per atom above measured ones, but those of Pt's alloys with Cr or Fe (CrPt₃, FePt, FePt₃ and Fe₃Pt) lay about as far below.", "The magnetic orders were compared without spin–orbit coupling, which is strong on W, and can change which is lowest.", "r²SCAN can give a metal moments that are too large, or that the real one lacks, and can choose the wrong order."], "structure": {"cell": {"a": 4.777, "b": 8.656, "c": 8.705}, "sites": [["La", "2a", 0, 0, 0], ["W", "2a", 0, 0, 0.3716], ["Fe", "2a", 0, 0, 0.6486], ["Fe", "2b", 0, 0.5, 0.267], ["Fe", "2b", 0, 0.5, 0.7436], ["Fe", "4d", 0, 0.2739, 0.5099], ["Fe", "4d", 0, 0.3587, 0.0086], ["Fe", "8e", 0.2489, 0.2494, 0.7566]], "relaxed_in": "r²SCAN", "before_relaxation": {"source": "a guess, made by putting other elements into another crystal's structure, and relaxing or resizing it with learned potentials", "space_group": "Imm2", "cell": {"a": 4.772, "b": 8.616, "c": 8.717}, "sites": [["La", "2a", 0, 0, 0], ["W", "2a", 0, 0, 0.3733], ["Fe", "2a", 0, 0, 0.6492], ["Fe", "2b", 0, 0.5, 0.2701], ["Fe", "2b", 0, 0.5, 0.7447], ["Fe", "4d", 0, 0.2752, 0.5111], ["Fe", "4d", 0, 0.359, 0.0101], ["Fe", "8e", 0.249, 0.2496, 0.7577]]}}, "values": {"formation_energy_eV_per_atom": 0.117, "energy_above_hull_meV_per_atom": 117, "cohesive_energy_eV_per_atom": 4.75, "band_gap_eV": 0.0, "states_at_fermi_level_per_eV_per_atom": 0.64, "unenhanced_sommerfeld_coefficient_mJ_per_K2_per_mol_of_atoms": 1.51, "density_g_per_cm3": 8.65, "volume_Å3_per_atom": 13.85, "magnetic_order": "ferrimagnetic", "kind_of_order_is_decided_in_this_method": true, "net_moment_μB_per_formula_unit": 26.47, "formation_energy_with_spin_orbit_eV_per_atom": 0.118, "band_gap_with_spin_orbit_eV": 0.0, "states_at_fermi_level_with_spin_orbit_per_eV_per_atom": 0.65, "dimensions_of_bonding": 3, "is_polar": true, "nearest_neighbours_Å": {"Fe–Fe": 2.38, "W–Fe": 2.41, "La–Fe": 3.06}, "neighbours": {"La": "19 Fe at 3.06 to 3.34 Å and 1 W at 3.23 Å", "W": "13 Fe at 2.41 to 2.94 Å and 1 La at 3.23 Å", "Fe1": "1 W at 2.41 Å, 12 Fe at 2.60 to 2.95 Å and 1 La at 3.06 Å", "Fe2": "10 Fe at 2.47 to 2.88 Å and 2 La at 3.13 Å [distorted icosahedron]", "Fe3": "8 Fe (4 at 2.48, 2 at 2.61 and 2 at 2.82 Å), 2 W at 2.64 Å and 2 La at 3.19 Å [distorted icosahedron]", "Fe4": "9 Fe at 2.46 to 2.88 Å, 1 W at 2.66 Å and 2 La at 3.09 Å [distorted icosahedron]", "Fe5": "11 Fe at 2.45 to 2.95 Å, 2 W at 2.94 Å and 1 La at 3.11 Å", "Fe6": "9 Fe at 2.38 to 2.67 Å, 1 W at 2.67 Å and 2 La at 3.25 and 3.34 Å [icosahedron]"}, "lowest_mixture_of_other_formulas": [{"formula": "Fe", "share_of_atoms": 0.846}, {"formula": "La", "share_of_atoms": 0.077}, {"formula": "W", "share_of_atoms": 0.077}], "energy_above_that_mixture_meV_per_atom": 117}, "notes_on_the_results": {"notes": ["The formation energy is relative to double hcp La, bcc W and ferromagnetic bcc Fe.", "The relaxed crystal is itself among the listed phases, one built by analogy with a form of TbWFe₁₁."]}, "run_times": {"relaxation_and_ground_state": ["The learned potential PET-OMat, first guess at the structure, which DFT may not use (13 atoms): 8 s on 4 vCPUs (Intel Xeon).", "r²SCAN single point, 2 runs (13 atoms, spin-polarised): 51 s (48 k-points) and 1.8 min (160 k-points, light settings) on 4 vCPUs (AMD EPYC).", "r²SCAN relaxation, 3 runs (13 atoms, 256 k-points, spin-polarised): from 36 s (6 steps) to 42 s (5 steps) on 16 vCPUs, summing to 1.9 min.", "r²SCAN single point, 21 runs (13 atoms, 160 k-points, light settings): from 18 s to 63 s (spin-polarised) on 4 vCPUs (AMD EPYC), summing to 16 min.", "r²SCAN single point, 28 runs (spin-polarised): from 12 s to 58 s (both of those: 26 atoms, 80 k-points, light settings) on 16 vCPUs, summing to 13 min.", "r²SCAN single point with band energies (13 atoms, 540 k-points, bands at 228 k-points, spin-polarised): 76 s on 16 vCPUs (AMD EPYC).", "r²SCAN single point with density of states (13 atoms, 144 k-points, 1,152-point k-mesh for the density of states, spin-polarised): 32 s on 16 vCPUs (AMD EPYC).", "r²SCAN+SOC single point with density of states (13 atoms, 144 k-points, 1,152-point k-mesh for the density of states): 1.9 min on 16 vCPUs (AMD EPYC).", "Together these used 6.2 vCPU-hours."]}}